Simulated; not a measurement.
{"formula": "Fe4Ni15Pt", "space_group": "P4/mmm", "property": "magnetic ground state among collinear orders", "method": {"name": "r²SCAN", "program": "dft", "known_error": "On metals of V to Ni other than oxides and halides in our tests, it told rightly whether a magnet has a net moment or is an antiferromagnet in 82 of 96, made strong magnets' net moments 14% too large on average, and gave moments to 13 of 22 that have no magnetic order. Its competing phases and elements may have used any of our builds. Put on one zero, their energies agreed within 0.13 meV per atom in nine of ten, but about one magnetic run in fifty ended in another state."}, "notes": ["The moments are spins alone, and a site's is that within a sphere whose radius is about 0.4 of its atom's shortest bond.", "A label such as Fe1 counts that element's sites, in the structure's order.", "The values with spin–orbit coupling rest on a further run, with no atom moved and the spins started along c. All the others leave it out.", "Moments that are too large can reverse the polarisation's sign, as they do in iron.", "r²SCAN puts the magnetic metals Cr, Fe and Co too low in energy beside many of their compounds, so one that has been made can seem unstable, most of all where that element is among its competing phases.", "In our tests r²SCAN made most magnetic metals' net moments too large, a few by over half. A weak moment can be several times too large, and even a large one may not be real."], "caution": "Some of these results are doubtful; see the notes after them.", "values": {"magnetic_order": "ferromagnetic", "kind_of_order_is_decided_in_this_method": true, "net_moment_μB_per_formula_unit": 23.64, "magnetisation_T": 1.25, "site_moments_μB": {"Fe1": 3.15, "Fe2": 3.2, "Ni1": 0.78, "Ni2": 0.81, "Ni3": 0.83, "Ni4": 0.79, "Ni5": 0.81, "Ni6": 0.81, "Pt": 0.24}, "spin_polarisation_at_fermi_level_percent": -57, "with_spin_orbit": {"sizes_of_spin_moments_μB": {"Fe": 3.15, "Ni": 0.77, "Pt": 0.22}, "net_spin_moment_μB_per_formula_unit": 22.93}, "without_it_on_the_same_k_points": {"sizes_of_spin_moments_μB": {"Fe": 3.15, "Ni": 0.78, "Pt": 0.22}, "net_spin_moment_μB_per_formula_unit": 22.98}, "list_of_orders": [{"order": "parallel spins", "energy_meV_per_magnetic_atom": 0}, {"order": "spins opposed in none of the Fe2–Fe2 pairs at 3.49 Å, none of the Fe1–Fe2 pairs at 3.49 Å, none of the Fe1–Fe1 pairs at 3.54 Å and all at 7.16 Å", "energy_meV_per_magnetic_atom": 8.9}, {"order": "spins opposed in all of the Fe2–Fe2 pairs at 3.49 Å, none of the Fe1–Fe2 pairs at 3.49 Å, none of the Fe1–Fe1 pairs at 3.54 Å and none at 7.16 Å", "energy_meV_per_magnetic_atom": 25}]}, "structure": {"cell": {"a": 3.541, "c": 17.63}, "sites": [["Fe", "2g", 0, 0, 0.203], ["Fe", "2g", 0, 0, 0.4011], ["Ni", "1c", 0.5, 0.5, 0], ["Ni", "2e", 0, 0.5, 0.5], ["Ni", "2h", 0.5, 0.5, 0.204], ["Ni", "2h", 0.5, 0.5, 0.4013], ["Ni", "4i", 0, 0.5, 0.106], ["Ni", "4i", 0, 0.5, 0.3025], ["Pt", "1a", 0, 0, 0]], "relaxed_in": "r²SCAN", "starting_structure": "a calculated one from the Alexandria database"}, "ground_state": {"method": "r²SCAN", "program": "dft", "energy_above_hull_meV_per_atom": 13}, "notes_on_the_results": {"notes": ["By their coarse meshes of k-points, the list's energies can be several meV off.", "The polarisation is averaged over about 0.1 eV, and is negative since it favours the minority spin.", "This is the lowest state found from 27 collinear starts. The list's distances and energies, per Fe or Ni atom, are from rougher runs with fewer k-points, on the structure relaxed from parallel spins. With the two compared states relaxed and with the full k-points, the best other state lies 7.4 meV per Fe or Ni atom higher. The list leaves out further states, from +34 up."]}}